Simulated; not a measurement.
{"formula": "SrPbI4", "space_group": "P2/m", "property": "refractive index and optical absorption", "method": {"name": "r²SCAN with spin–orbit coupling, by independent particles, with the shift that would give HSE06's gap without the coupling, and without excitons, local fields or phonons", "program": "dft", "known_error": "In our tests it missed 15 measured gaps of compounds of Tl, Pb or Bi by 0.4 eV on average, mostly too low, and eight refractive indices were 4% too high."}, "notes": ["Each transition is smeared by 0.1 eV, which limits how well an onset is placed.", "Local fields would lower the index and the absorption most for light polarised perpendicular to its layers. In our tests on four layered semiconductors, that index less the one within the layers was 0.2 to 0.6 too high, so a large birefringence may be half the real one, and a small one many times too small or of the wrong sign.", "In our tests on five halides of Tl or Pb, HSE06's gap with the coupling was 0.4 to 1.0 eV narrower than the measured one.", "The remaining notes are on the crystal's structure and ground state.", "Without spin–orbit coupling, the gap in r²SCAN+rVV10 of a halide of Tl or Pb is typically about 10% too narrow.", "With spin–orbit coupling a gap in r²SCAN+rVV10 is usually too narrow, so it needn't be nearer the real one than the gap without."], "values": {"refractive_index_at_long_wavelengths": 2.21, "electronic_permittivity": 4.87, "refractive_index_at_589_nm": 2.38, "refractive_index_at_589_nm_by_polarisation": {"at 4° from a": 2.33, "nearly perpendicular to the ab plane": 2.37, "along b": 2.43}, "birefringence_at_long_wavelengths": 0.067, "birefringence_at_589_nm": 0.105, "abbe_number": 8.0, "onset_of_direct_absorption_at_1_per_μm_eV": 2.95, "onset_above_band_gap_eV": 0.05, "onset_of_direct_absorption_at_10_per_μm_eV": 3.14, "direct_absorption_at_589_nm_per_μm": 0, "efficiency_of_an_ideal_solar_cell_0.5_μm_thick_by_direct_absorption_percent": 5.0}, "structure": {"cell": {"a": 6.992, "b": 4.652, "c": 8.087, "beta": 90.17}, "sites": [["Sr", "1a", 0, 0, 0], ["Pb", "1f", 0, 0.5, 0.5], ["I", "2m", 0.2616, 0, 0.3365], ["I", "2n", 0.2636, 0.5, 0.8302]], "relaxed_in": "r²SCAN+rVV10", "starting_structure": "a calculated one from the Alexandria database"}, "ground_state": {"method": "r²SCAN+rVV10", "program": "dft", "energy_above_hull_meV_per_atom": 7, "magnetic_order": "none"}, "notes_on_the_results": {"notes": ["Every transition is moved up by 0.36 eV, which without the coupling would make the least direct gap 3.73 eV, as in HSE06. The coupling narrows r²SCAN's least direct gap by 0.77 eV, to 2.60 eV, which the shift makes 2.95 eV. It narrows r²SCAN's band gap by 0.67 eV, and the same change turns the 3.57 eV in HSE06 into 2.90 eV.", "The polarisations' onsets lie close together: their spread, from where one reaches 1 per μm to where all do, is 0.02 eV.", "Up to 10 eV, the mean ε₂, smoothed by 0.1 eV, has peaks of 5.1 at 3.9 eV, 6.7 at 5.4 eV and 4.6 at 8.0 eV.", "Sunlight (AM1.5G) offers 2.4 mA/cm² above the band gap of 2.90 eV, of which a film 500 nm thick on a mirror, with no reflection at its front, absorbs 2.1 by direct transitions. With only the radiative loss of a perfect absorber with that gap, a film's efficiency would be 5.0%.", "Without the coupling, by the same functional and shift, absorption would reach 1 per μm at 3.76 eV, which is 0.19 eV above its band gap of 3.57 eV; the spread between polarisations would be 0.29 eV; the index at 589 nm would be 2.27; the Abbe number would be 13.3; a film's efficiency would be 0.4%."]}, "run_times": {"this_property": ["r²SCAN single point, 2 runs (6 atoms): 7 s (48 k-points) and 12 s (144 k-points) on 4 vCPUs (AMD EPYC).", "r²SCAN single point with band energies, 2 runs (6 atoms, 48 k-points): 8 s (bands at 40 k-points) and 13 s (bands at 100 k-points) on 4 vCPUs (AMD EPYC).", "HSE06 single point with band energies (6 atoms, 24 k-points, bands at 5 k-points): 18 s on 16 vCPUs (AMD EPYC).", "r²SCAN+SOC single point with band energies (6 atoms, 48 k-points, with a search for the band edges over many further k-points): 8 s on 16 vCPUs (AMD EPYC).", "r²SCAN+SOC single point with independent-particle optics (6 atoms, 54 k-points, 1,458-point k-mesh for the optics, 190 bands): 3.7 min on 16 vCPUs (AMD EPYC).", "r²SCAN single point with independent-particle optics (6 atoms, 54 k-points, 1,458-point k-mesh for the optics, 95 bands): 27 s on 16 vCPUs (AMD EPYC).", "r²SCAN single point with independent-particle optics (6 atoms, 60 k-points, 30-point k-mesh for the optics, 95 bands, k·p interpolation between the k-points): 46 s on 4 vCPUs (AMD EPYC).", "Together these used 79 vCPU-minutes."]}}